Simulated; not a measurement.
{"formula": "TaPd12Sn3", "space_group": "P4/mmm", "property": "orbital make-up of the electronic states", "method": {"name": "r²SCAN, with Löwdin's projections of the states", "program": "our DFT code", "known_error": "In our tests on 61 crystals, our DFT code and VASP agreed within 0.05 eV on a centre and 1 point on a share nine times in ten, but another choice of orbitals often changes a share by 10 to 60% of itself, and typically moves a centre by 0.1 eV, or by 0.3 for an early metal's d and 0.7 for a metal's p."}, "notes": ["Our DFT code projects the states on free atoms' orbitals, made orthogonal by Löwdin's method, and our own script averages over energy, so counts and shares are approximate.", "A shell's centre is the mean energy of the middle 80% of its filled states, over all its element's atoms, and its marks are the means around their 10% and 90% points. Its count includes its share of the bonds, so a formally empty shell has one too.", "Energies are from the Fermi level, and states are counted down to −12 eV, or −17 for Ta 5d, Sn 5s and Sn 5p. A shell may have gaps between its marks, so its centre is a mean and needn't be a level. Weight in a distant band can pull a mark far out, and the centre too.", "Densities of states are of both spins, and are converged to about 5%, except beside narrow peaks and in dips. Those at the Fermi level are averaged over about 0.1 eV, so beside a steep edge they take in its tail.", "The rest of the states lies in shells that aren't named, such as most elements' outer s, or in no orbital, as between the atoms. Most metals' empty p shells aren't projected on, so their neighbours' counts and shares take in part of that weight.", "These states are calculated without spin–orbit coupling, which would split Sn 5p and Ta 5d."], "values": {"filled_shells": {"Ta 5d": {"electrons_per_atom": 3.6, "centre_eV": -3.87, "lower_mark_eV": -5.9, "upper_mark_eV": -1.3}, "Pd 4d": {"electrons_per_atom": 9.3, "centre_eV": -3.37, "lower_mark_eV": -5.4, "upper_mark_eV": -1.5}, "Sn 5s": {"electrons_per_atom": 1.4, "centre_eV": -7.99, "lower_mark_eV": -9.9, "upper_mark_eV": -1.5}, "Sn 5p": {"electrons_per_atom": 2.4, "centre_eV": -4.53, "lower_mark_eV": -6.3, "upper_mark_eV": -1.4}}, "states_at_the_fermi_level_per_eV_per_atom": 0.16, "mean_states_per_eV_per_atom_in_ranges_from_the_fermi_level": {"−1.5 to 0 eV": 0.55, "−0.3 to 0 eV": 0.14, "0 to 0.3 eV": 0.3, "0 to 1.5 eV": 0.57}, "shares_at_the_fermi_level_percent": {"Pd 4d": 50, "Sn 5p": 32, "Ta 5d": 9, "Sn 5s": 1, "the rest": 9}, "states_at_the_fermi_level_per_eV_per_atom_of_its_element": {"Ta 5d": 0.23, "Pd 4d": 0.1, "Sn 5s": 0.005, "Sn 5p": 0.27}}, "structure": {"cell": {"a": 3.979, "c": 15.98}, "sites": [["Ta", "1a", 0, 0, 0], ["Pd", "1c", 0.5, 0.5, 0], ["Pd", "1d", 0.5, 0.5, 0.5], ["Pd", "2h", 0.5, 0.5, 0.2452], ["Pd", "4i", 0, 0.5, 0.1179], ["Pd", "4i", 0, 0.5, 0.3738], ["Sn", "1b", 0, 0, 0.5], ["Sn", "2g", 0, 0, 0.252]], "relaxed_in": "r²SCAN", "starting_structure": "a calculated one from the Alexandria database"}, "ground_state": {"method": "r²SCAN", "program": "our DFT code", "energy_above_hull_meV_per_atom": 0, "magnetic_order": "none"}, "notes_on_the_results": {"notes": ["Within 1.5 eV of the Fermi level the density of states, per eV and atom and averaged over about 0.1 eV, is highest (1.06) at −1.05 eV. Within 1.5 eV of the Fermi level it is lowest (0.14) at −0.15 eV."]}, "run_times": {"this_property": ["Our DFT code, r²SCAN single point with density of states (16 atoms, 243 k-points, 1,445-point k-mesh for the density of states): 57 s on 16 vCPUs (Intel Xeon)."]}}